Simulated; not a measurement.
{"material": "amorphous TeO₂", "defect": "Si in place of Te", "method": "These results are calculated by density functional theory, in the hybrid HSE06 unless a key names another functional. The film is modelled by 6 periodic cells, with no surface, which were chosen from 8 for a low energy and a wide gap. First the learned potential PET-MAD-S 1.6 quenched them from the melt at about 50 K/ps, with springs to keep hot anions from pairing. r²SCAN then aged each by keeping whichever of over 100 local disturbances lowered it, and r²SCAN+rVV10 relaxed it to zero stress. Plain r²SCAN then relaxed its atoms once more. Each site is a random Te atom of a cell. The film only relaxes about the defect, and isn't melted or annealed with it, so an impurity that was there during growth may be bonded otherwise. Our plane-wave PAW DFT code relaxed each charge at fixed volume and spin, first in r²SCAN (500 eV) from distorted starts and from the neighbouring charges' structures, and then in HSE06 (450 eV) from the best of those, at Γ. Spin–orbit coupling and zero-point motion are left out. Charged cells have Kumagai and Oba's correction, and vertical levels that of Gake et al., both in our own code, with the film's dielectric constants from perturbation theory in r²SCAN, at Γ in one to three of its cells.", "known_error": "In our tests, mostly on vacancies, H and main-group guests in oxides and nitrides, a site's thermodynamic level in HSE06 moved by 0.05 eV in VASP at the same structures (root mean square), by 0.2 in a cell four times as large, and by 0.2 with 60% more starts, which moved a mean of six sites by 0.1. Most hardly moved, and a few by 1 eV or more. Those starts moved HSE06's vertical levels by 0.4 eV, and formation energies in both HSE06 and r²SCAN by 0.2, apart from two sites in Si₃N₄. Where we compared them, HSE06's gaps of such cells lay from about 1.5 eV under measured ones (SiO₂ and AlN) to about 1 over (Nb₂O₅), so whether a level near an edge is in a real film's gap isn't settled.", "check_against_measurements": "In HSE06, eleven vertical levels in amorphous oxides were 0.9 eV from measured absorption, photoemission and detrapping energies (root mean square), which misses our bar of 0.6, though an absorption also has the attraction that these leave out. The error in a change was 1.2 eV, against 2.1 for predicting none. HSE06's thermodynamic levels in two silicate glasses failed against redox potentials in melts: under 80% of pairs were in order, and changes were worse than predicting none. A melt compensates each charge and these cells don't, and the errors follow the defect's charge, by about 1 eV for each unit.", "definitions": "A level is the Fermi level at which two relaxed charges are equal in energy, whatever barrier lies between them. A vertical level keeps the atoms of its first charge, and has no attraction between electron and hole. Each method's edges are its own highest filled and lowest empty levels of the same cell with nothing added. They can be tail states, and they and the film's own traps can lie on the miscoordinated atoms that a fast quench leaves. U is the level at which a charge gains an electron less that at which it loses one. It is given only at sites where every carrier is on or beside the defect, and the spin on the Si changes in both steps with no bond between anions made or broken, so its mean needn't be the difference of the mean levels. A carrier counts as spread if under about half of it lies in a sphere of 15 atoms' volume. So small a cell can't hold a shallow, hydrogen-like state. A state with no unpaired electron is spin-restricted. Each method has its own state of each charge, which is the lowest that it found, except that one with a spread carrier has to be 0.7 eV lower to count, and one with a carrier trapped elsewhere 0.5 eV. Charges that weren't tried can be lower, as the film itself can trap further carriers. A bond is any contact within 0.45 Å of the covalent radii's sum that no third atom bridges at over 80°. Formation energies have the Fermi level at the method's own valence edge, and exchange atoms with Si and trigonal Te. They leave out what the glass itself gained, where undoing the defect shows a gain. If the Si held all the change, its formal valence would be the charge plus 4. An atom's spin or share is that in its Voronoi cell.", "charges_tried": ["+1", "0", "−1", "−2"], "site": "2 of 6", "place_angstrom": [0.09, 4.82, 0.13], "bonds_of_the_Te_that_was_there_in_r2scan": "O at 1.82, O at 1.97, O at 2.11, O at 2.16 Å", "the_host_cells_atoms_by_number_of_bonds_in_r2scan": {"O": {"1": 3, "2": 61, "3": 4}, "Te": {"3": 4, "4": 23, "5": 7}}, "structure_before_relaxing_made_from_the_r2scan_host": {"lattice_angstrom": [[11.875, -0.274, -0.096], [-0.276, 11.321, -0.369], [-0.094, -0.368, 12.148]], "positions_angstrom": {"O1": [9.17, 8.44, 3.34], "O2": [10.8, 4.76, 4.4], "O3": [7.98, 9.29, 10.76], "O4": [1.72, 1.35, 4.71], "O5": [10.44, 8.82, 9.7], "O6": [8.08, 7.05, 5.63], "O7": [1.74, 7.91, 6.35], "O8": [5.51, 1.97, 8.51], "O9": [10.52, 5.66, -0.03], "O10": [5.07, 6.72, 0.19], "O11": [6.28, 2.93, 11.0], "O12": [9.37, 10.06, 1.0], "O13": [4.17, 10.46, 2.33], "O14": [7.7, 7.61, 0.22], "O15": [1.58, 10.62, 2.7], "O16": [9.9, 0.14, 11.17], "O17": [0.99, 3.22, 6.39], "O18": [2.23, 3.52, 2.5], "O19": [8.88, -0.44, 8.78], "O20": [7.36, 4.9, 0.74], "O21": [0.76, 5.77, 2.8], "O22": [0.25, 9.66, 0.37], "O23": [8.53, 2.53, 0.25], "O24": [11.3, 3.49, 1.81], "O25": [9.16, 2.51, 4.29], "O26": [6.37, 0.88, 1.3], "O27": [0.35, 1.1, 0.58], "O28": [8.55, 2.21, 9.59], "O29": [0.3, 5.45, 7.47], "O30": [3.61, 11.14, 4.86], "O31": [8.28, 4.85, 3.25], "O32": [1.96, 0.86, 10.49], "O33": [6.3, 7.31, 8.41], "O34": [2.4, 10.84, -0.3], "O35": [9.06, -0.07, 3.71], "O36": [6.24, 4.85, 7.01], "O37": [5.52, 9.55, 0.29], "O38": [9.56, 2.47, 6.93], "O39": [11.2, 7.95, 7.11], "O40": [9.17, 9.71, 5.78], "O41": [3.91, 3.78, 5.82], "O42": [6.52, 9.47, 6.56], "O43": [0.54, 4.77, 10.27], "O44": [11.07, 10.39, 7.67], "O45": [6.29, 0.84, 3.87], "O46": [3.74, 2.68, 10.6], "O47": [1.04, 10.4, 5.82], "O48": [3.45, 1.93, 0.84], "O49": [1.85, 7.15, 0.04], "O50": [6.03, 10.06, 9.38], "O51": [10.93, 2.6, 11.46], "O52": [3.94, 6.44, 6.24], "O53": [4.9, 3.08, 2.72], "O54": [6.54, 3.3, 4.79], "O55": [8.67, 6.76, 9.83], "O56": [5.05, 7.75, 4.2], "O57": [4.21, 10.77, 7.48], "O58": [4.13, 5.55, 2.65], "O59": [2.5, 7.72, 3.89], "O60": [6.91, 4.81, 9.49], "O61": [3.84, 7.98, 10.49], "O62": [1.45, 7.14, 9.38], "O63": [10.05, 4.32, 8.85], "O64": [6.67, 6.88, 2.59], "O65": [2.94, 1.52, 7.27], "O66": [0.37, 8.28, 2.51], "O67": [1.61, 5.4, 5.06], "O68": [11.09, 0.78, 5.24], "Te69": [2.08, 4.7, 6.76], "Te70": [6.03, 10.66, 1.96], "Te71": [0.67, 7.16, 4.13], "Te72": [8.23, 6.32, 1.64], "Te73": [4.78, 7.26, 2.29], "Te74": [3.58, 8.12, 5.48], "Te75": [1.05, 1.15, 6.46], "Te76": [11.56, 5.77, 9.03], "Te77": [0.85, 9.36, 7.4], "Te78": [3.68, 0.81, 11.28], "Te79": [3.72, 3.85, 1.44], "Te80": [10.1, 9.98, 2.67], "Te81": [9.26, 0.92, 5.47], "Te82": [10.19, 2.45, 8.7], "Te83": [7.76, 8.7, 4.92], "Te84": [10.34, 1.6, 0.57], "Te85": [5.13, 3.48, 9.51], "Te86": [4.66, 0.97, 6.77], "Te87": [5.34, 4.9, 5.34], "Te88": [9.64, 9.16, 7.8], "Te89": [7.59, 5.99, 8.17], "Te90": [9.02, 4.38, 4.88], "Te91": [9.47, 8.36, -1.06], "Te92": [6.72, 2.46, 2.99], "Te93": [8.04, -0.22, 10.44], "Te94": [0.83, -0.55, 11.47], "Te95": [0.47, 3.98, 3.51], "Te96": [8.08, 3.63, 11.23], "Te97": [1.73, 9.13, 1.4], "Te98": [5.32, 9.12, 7.94], "Te99": [5.81, 7.73, 11.31], "Te100": [2.72, 6.45, 10.64], "Te101": [3.21, 0.54, 3.6], "Si102": [0.09, 4.82, 0.13]}}, "gap_in_hse06_ev": 3.9, "gap_in_r2scan_ev": 3.06, "levels": [{"charges": "+1/0", "above_valence_edge_in_hse06_ev": 0.21, "below_conduction_edge_in_hse06_ev": 3.69, "above_valence_edge_in_r2scan_ev": -0.1, "notes_on_hse06": ["Here a carrier lies mainly on the film's atoms beyond the defect's first neighbours at charge +1, in a trap that the film has anyway or that the defect made."]}, {"charges": "0/−1", "above_valence_edge_in_hse06_ev": 2.9, "below_conduction_edge_in_hse06_ev": 0.99, "above_valence_edge_in_r2scan_ev": 2.35, "notes_on_hse06": ["Here a carrier lies mainly on the film's atoms beyond the defect's first neighbours at charge −1, in a trap that the film has anyway or that the defect made."]}, {"charges": "−1/−2", "above_valence_edge_in_hse06_ev": 1.77, "below_conduction_edge_in_hse06_ev": 2.12, "above_valence_edge_in_r2scan_ev": 1.25, "notes_on_hse06": ["Here a carrier lies mainly on the film's atoms beyond the defect's first neighbours at charge −1, in a trap that the film has anyway or that the defect made."]}, {"charges": "0/−2", "above_valence_edge_in_hse06_ev": 2.34, "below_conduction_edge_in_hse06_ev": 1.56, "above_valence_edge_in_r2scan_ev": 1.8}], "states_in_hse06": [{"charge": "+1", "unpaired_electrons": 1, "carriers": "some trapped elsewhere in the film", "lowest_of_the_charges_tried_at_fermi_levels": "below 0.21 eV", "formation_energy_in_r2scan_ev": -4.95, "correction_included_in_hse06_ev": -0.06, "bonds_of_the_added_Si": "O at 1.60, O at 1.62, O at 1.65, O at 1.67 Å", "atoms_with_most_spin": [{"atom": "Te83", "spin": 0.26, "from_the_added_atom_angstrom": 7.2, "bonds": "O at 1.82, O at 1.85, O at 2.01, O at 2.04 Å"}, {"atom": "O1", "spin": 0.2, "from_the_added_atom_angstrom": 6.1, "bonds": "Te at 1.96, Te at 2.04 Å"}, {"atom": "O6", "spin": 0.19, "from_the_added_atom_angstrom": 6.6, "bonds": "Te at 1.82 Å"}, {"atom": "O42", "spin": 0.16, "from_the_added_atom_angstrom": 9.2, "bonds": "Te at 1.93, Te at 2.01 Å"}], "other_minima": [{"uncorrected_energy_over_this_in_hse06_ev": 0.19, "unpaired_electrons": 1}], "unpaired_electrons_tried_in_either_method": [1], "starts": {"HSE06": 4, "r²SCAN": 21}, "largest_force_ev_per_angstrom": 0.014, "relaxed_positions_of_atoms_that_moved_over_0.15_angstrom": {"O1": [8.28, 9.1, 2.8], "O2": [10.98, 5.18, 3.69], "O4": [1.56, 1.32, 4.6], "O6": [8.32, 7.13, 5.31], "O7": [2.48, 8.3, 6.9], "O8": [5.21, 1.6, 8.62], "O9": [10.14, 5.73, 0.33], "O10": [5.28, 6.12, -0.16], "O11": [6.33, 2.8, 10.82], "O12": [9.38, 10.98, 1.17], "O13": [3.8, 10.38, 2.11], "O14": [7.92, 7.33, 0.07], "O15": [1.31, 10.61, 2.69], "O17": [1.53, 3.91, 5.31], "O18": [2.58, 3.57, 2.67], "O19": [9.08, -0.48, 8.86], "O20": [7.7, 4.63, 0.89], "O21": [1.48, 5.92, 3.38], "O23": [8.29, 2.18, 0.23], "O24": [12.33, 4.29, 1.18], "O25": [9.78, 2.91, 4.76], "O26": [5.48, -0.24, 0.08], "O28": [8.67, 2.05, 9.63], "O29": [0.77, 4.62, 8.2], "O30": [3.64, 11.26, 4.62], "O31": [8.22, 4.74, 3.51], "O32": [1.81, 0.96, 10.56], "O33": [7.3, 8.13, 8.19], "O34": [2.38, 10.85, -0.46], "O35": [8.9, 0.62, 3.84], "O36": [6.01, 6.13, 7.0], "O37": [5.13, 8.44, 0.81], "O38": [10.26, 2.25, 7.27], "O39": [11.74, 8.25, 7.36], "O40": [9.03, 9.84, 5.08], "O41": [4.88, 3.64, 6.73], "O42": [6.56, 9.67, 6.1], "O43": [0.22, 5.13, 10.94], "O44": [11.39, 10.73, 7.9], "O45": [5.71, 1.09, 2.54], "O47": [1.2, 10.6, 6.02], "O49": [2.41, 7.13, 0.19], "O50": [6.18, 10.37, 8.96], "O51": [10.49, 2.9, 11.63], "O52": [3.48, 6.24, 5.36], "O53": [5.99, 2.89, 4.39], "O54": [7.65, 4.15, 6.13], "O55": [8.97, 6.71, 9.78], "O56": [4.73, 7.97, 3.49], "O57": [4.23, 10.61, 7.16], "O58": [5.2, 3.77, 1.83], "O59": [1.99, 8.29, 4.15], "O60": [6.4, 5.84, 9.66], "O61": [4.04, 7.4, 10.16], "O62": [1.43, 6.98, 9.58], "O63": [10.17, 4.16, 9.12], "O64": [6.65, 6.64, 2.38], "O65": [2.94, 1.53, 7.1], "O66": [0.06, 8.08, 2.39], "O67": [0.74, 6.35, 6.03], "O68": [11.0, 0.51, 5.38], "Te69": [2.1, 5.17, 6.53], "Te70": [5.54, 10.54, 1.41], "Te71": [0.26, 7.19, 4.23], "Te72": [8.46, 6.21, 1.56], "Te73": [4.86, 6.89, 1.89], "Te74": [3.56, 8.11, 5.16], "Te76": [11.63, 5.56, 9.08], "Te77": [1.38, 9.61, 7.67], "Te78": [3.59, 0.61, 11.16], "Te79": [3.48, 3.73, 1.05], "Te80": [9.68, 10.45, 3.02], "Te81": [9.36, 1.32, 5.75], "Te82": [10.48, 2.3, 9.13], "Te83": [7.62, 8.7, 4.7], "Te84": [10.26, 1.41, 0.77], "Te85": [5.07, 3.26, 9.44], "Te87": [5.86, 4.69, 5.6], "Te88": [10.1, 9.38, 7.88], "Te89": [7.54, 6.28, 8.19], "Te90": [9.23, 4.75, 5.03], "Te92": [6.63, 2.71, 2.68], "Te95": [0.68, 4.19, 3.24], "Te96": [8.14, 3.35, 11.29], "Te97": [1.48, 9.02, 1.57], "Te98": [5.57, 9.18, 7.69], "Te99": [5.79, 7.22, 11.02], "Te100": [2.69, 6.12, 10.69], "Te101": [3.03, 0.52, 3.44], "Si102": [-0.58, 4.95, 0.08]}}, {"charge": "0", "unpaired_electrons": 0, "lowest_of_the_charges_tried_at_fermi_levels": "above 0.21 eV and below 2.34 eV", "formation_energy_in_r2scan_ev": -5.05, "bonds_of_the_added_Si": "O at 1.60, O at 1.62, O at 1.64, O at 1.67 Å", "other_minima": [{"uncorrected_energy_over_this_in_hse06_ev": 0.31, "unpaired_electrons": 0}], "unpaired_electrons_tried_in_either_method": [0], "starts": {"HSE06": 2, "r²SCAN": 18}, "largest_force_ev_per_angstrom": 0.043, "relaxed_positions_of_atoms_that_moved_over_0.15_angstrom": {"O1": [8.5, 8.95, 2.72], "O2": [10.98, 5.2, 3.67], "O4": [1.56, 1.34, 4.6], "O6": [8.48, 7.18, 5.39], "O7": [2.48, 8.34, 6.89], "O8": [5.23, 1.64, 8.61], "O9": [10.14, 5.86, 0.34], "O10": [5.28, 6.1, -0.23], "O11": [6.32, 2.78, 10.86], "O12": [9.42, 10.94, 1.13], "O13": [3.81, 10.42, 2.1], "O14": [7.89, 7.35, 0.05], "O15": [1.33, 10.63, 2.68], "O17": [1.5, 3.93, 5.31], "O18": [2.57, 3.6, 2.64], "O19": [9.04, -0.46, 8.87], "O20": [7.75, 4.64, 0.95], "O21": [1.47, 5.96, 3.39], "O23": [8.29, 2.17, 0.27], "O24": [12.3, 4.37, 1.16], "O25": [9.62, 2.89, 4.72], "O26": [5.53, -0.21, 0.11], "O28": [8.65, 2.1, 9.63], "O29": [0.75, 4.63, 8.2], "O30": [3.63, 11.27, 4.63], "O31": [8.15, 4.82, 3.6], "O32": [1.83, 0.95, 10.56], "O33": [7.32, 8.17, 8.28], "O34": [2.42, 10.84, -0.46], "O35": [8.96, 0.58, 3.78], "O36": [6.03, 6.25, 6.96], "O37": [5.1, 8.44, 0.76], "O38": [10.16, 2.27, 7.24], "O39": [11.73, 8.3, 7.35], "O40": [9.02, 9.85, 4.99], "O41": [4.83, 3.75, 6.74], "O42": [6.65, 9.75, 6.22], "O43": [0.19, 5.19, 10.92], "O44": [11.36, 10.78, 7.91], "O45": [5.79, 1.07, 2.59], "O47": [1.18, 10.64, 6.02], "O49": [2.42, 7.14, 0.17], "O50": [6.14, 10.4, 9.05], "O51": [10.41, 3.01, 11.65], "O52": [3.46, 6.26, 5.36], "O53": [5.99, 2.92, 4.43], "O54": [7.6, 4.21, 6.2], "O55": [8.99, 6.72, 9.8], "O56": [4.54, 7.95, 3.39], "O57": [4.21, 10.65, 7.19], "O58": [5.23, 3.75, 1.86], "O59": [1.93, 8.34, 4.2], "O60": [6.42, 5.85, 9.61], "O61": [4.03, 7.38, 10.11], "O62": [1.41, 7.0, 9.56], "O63": [10.14, 4.2, 9.07], "O64": [6.6, 6.67, 2.35], "O65": [2.93, 1.56, 7.1], "O66": [0.05, 8.1, 2.41], "O67": [0.73, 6.37, 6.04], "O68": [11.02, 0.54, 5.39], "Te69": [2.09, 5.18, 6.54], "Te70": [5.56, 10.54, 1.43], "Te71": [0.22, 7.21, 4.24], "Te72": [8.43, 6.27, 1.58], "Te73": [4.81, 6.88, 1.83], "Te74": [3.54, 8.13, 5.13], "Te76": [11.6, 5.59, 9.05], "Te77": [1.38, 9.65, 7.66], "Te78": [3.61, 0.62, 11.16], "Te79": [3.52, 3.74, 1.06], "Te80": [9.74, 10.35, 3.02], "Te81": [9.31, 1.26, 5.67], "Te82": [10.43, 2.33, 9.08], "Te83": [7.61, 8.63, 4.65], "Te84": [10.26, 1.34, 0.79], "Te85": [5.1, 3.27, 9.48], "Te87": [5.83, 4.76, 5.61], "Te88": [10.08, 9.44, 7.87], "Te89": [7.56, 6.33, 8.16], "Te90": [9.18, 4.75, 5.1], "Te92": [6.66, 2.73, 2.73], "Te95": [0.65, 4.25, 3.21], "Te96": [8.17, 3.35, 11.33], "Te97": [1.5, 9.01, 1.6], "Te98": [5.62, 9.23, 7.69], "Te99": [5.79, 7.22, 10.97], "Te100": [2.67, 6.13, 10.65], "Te101": [3.03, 0.54, 3.45], "Si102": [-0.62, 5.03, 0.08]}}, {"charge": "−1", "unpaired_electrons": 1, "carriers": "some trapped elsewhere in the film", "formation_energy_in_r2scan_ev": -2.7, "correction_included_in_hse06_ev": 0.25, "bonds_of_the_added_Si": "O at 1.60, O at 1.62, O at 1.65, O at 1.67 Å", "atoms_with_most_spin": [{"atom": "Te79", "spin": 0.6, "from_the_added_atom_angstrom": 4.1, "bonds": "O at 1.92, O at 1.93, O at 2.30 Å"}], "other_minima": [{"uncorrected_energy_over_this_in_hse06_ev": 0.39, "unpaired_electrons": 1}, {"uncorrected_energy_over_this_in_hse06_ev": 0.63, "unpaired_electrons": 1}], "unpaired_electrons_tried_in_either_method": [1], "starts": {"HSE06": 4, "r²SCAN": 28}, "largest_force_ev_per_angstrom": 0.055, "relaxed_positions_of_atoms_that_moved_over_0.15_angstrom": {"O1": [8.46, 9.0, 2.73], "O2": [10.88, 5.32, 3.76], "O4": [1.57, 1.35, 4.61], "O6": [8.53, 7.25, 5.38], "O7": [2.52, 8.32, 6.88], "O8": [5.24, 1.63, 8.62], "O9": [10.13, 5.92, 0.32], "O10": [5.33, 6.07, -0.26], "O11": [6.33, 2.73, 10.86], "O12": [9.38, 10.95, 1.13], "O13": [3.78, 10.36, 2.12], "O14": [7.9, 7.36, 0.07], "O15": [1.31, 10.63, 2.7], "O16": [10.02, 0.21, 11.25], "O17": [1.57, 3.94, 5.28], "O18": [2.47, 3.64, 2.62], "O19": [9.05, -0.46, 8.86], "O20": [7.81, 4.62, 0.96], "O21": [1.39, 5.99, 3.41], "O23": [8.3, 2.16, 0.25], "O24": [12.21, 4.4, 1.22], "O25": [9.77, 2.96, 4.74], "O26": [5.5, -0.24, 0.13], "O27": [0.34, 1.07, 0.74], "O28": [8.68, 2.09, 9.64], "O29": [0.79, 4.62, 8.27], "O30": [3.63, 11.27, 4.63], "O31": [8.14, 4.86, 3.65], "O32": [1.84, 0.93, 10.63], "O33": [7.32, 8.17, 8.24], "O35": [9.01, 0.66, 3.76], "O36": [6.04, 6.22, 6.9], "O37": [5.09, 8.36, 0.74], "O38": [10.23, 2.25, 7.26], "O39": [11.76, 8.31, 7.35], "O40": [8.97, 9.93, 4.97], "O41": [4.84, 3.7, 6.75], "O42": [6.62, 9.77, 6.22], "O43": [0.18, 5.21, 10.95], "O44": [11.39, 10.8, 7.92], "O45": [5.74, 1.0, 2.65], "O47": [1.19, 10.63, 6.02], "O48": [3.6, 1.85, 0.75], "O49": [2.46, 7.06, 0.19], "O50": [6.15, 10.39, 9.05], "O51": [10.37, 3.06, 11.66], "O52": [3.43, 6.23, 5.33], "O53": [6.04, 2.82, 4.51], "O54": [7.63, 4.16, 6.22], "O55": [8.99, 6.71, 9.81], "O56": [4.5, 7.87, 3.34], "O57": [4.2, 10.65, 7.2], "O58": [5.17, 3.71, 2.0], "O59": [1.93, 8.35, 4.2], "O60": [6.39, 5.87, 9.58], "O61": [4.03, 7.42, 10.15], "O62": [1.41, 7.03, 9.6], "O63": [10.15, 4.2, 9.07], "O64": [6.59, 6.63, 2.33], "O65": [2.93, 1.56, 7.11], "O66": [-0.03, 8.13, 2.48], "O67": [0.72, 6.34, 6.08], "O68": [11.03, 0.54, 5.4], "Te69": [2.13, 5.2, 6.52], "Te70": [5.53, 10.52, 1.48], "Te71": [0.16, 7.22, 4.31], "Te72": [8.43, 6.27, 1.6], "Te73": [4.8, 6.75, 1.76], "Te74": [3.57, 8.1, 5.06], "Te76": [11.61, 5.59, 9.06], "Te77": [1.43, 9.63, 7.65], "Te78": [3.64, 0.57, 11.21], "Te79": [3.19, 3.74, 0.84], "Te80": [9.72, 10.38, 3.04], "Te81": [9.34, 1.34, 5.65], "Te82": [10.47, 2.34, 9.1], "Te83": [7.59, 8.66, 4.65], "Te84": [10.24, 1.34, 0.81], "Te85": [5.11, 3.26, 9.5], "Te87": [5.87, 4.63, 5.55], "Te88": [10.11, 9.45, 7.87], "Te89": [7.52, 6.32, 8.11], "Te90": [9.23, 4.82, 5.11], "Te92": [6.57, 2.73, 2.71], "Te95": [0.68, 4.24, 3.23], "Te96": [8.18, 3.35, 11.33], "Te97": [1.46, 8.99, 1.67], "Te98": [5.62, 9.23, 7.69], "Te99": [5.81, 7.24, 10.99], "Te100": [2.7, 6.13, 10.64], "Te101": [3.04, 0.54, 3.46], "Si102": [-0.65, 5.08, 0.09]}}, {"charge": "−2", "unpaired_electrons": 0, "carriers": "on or beside the defect", "lowest_of_the_charges_tried_at_fermi_levels": "above 2.34 eV", "formation_energy_in_r2scan_ev": -1.45, "correction_included_in_hse06_ev": 0.41, "bonds_of_the_added_Si": "O at 1.60, O at 1.63, O at 1.64, O at 1.65 Å", "shortest_new_or_shortened_unbridged_contacts_between_the_films_cations": ["Te79–Te92 at 2.92 Å"], "other_minima": [{"uncorrected_energy_over_this_in_hse06_ev": 0.9, "unpaired_electrons": 0, "carriers": "some trapped elsewhere in the film"}], "unpaired_electrons_tried_in_either_method": [0, 2], "starts": {"HSE06": 2, "r²SCAN": 38}, "largest_force_ev_per_angstrom": 0.033, "relaxed_positions_of_atoms_that_moved_over_0.15_angstrom": {"O1": [8.74, 8.96, 2.7], "O2": [11.11, 5.21, 3.59], "O4": [1.82, 1.34, 4.53], "O5": [10.31, 8.95, 9.57], "O6": [8.45, 7.27, 5.18], "O7": [2.3, 8.4, 7.0], "O8": [5.47, 1.7, 8.56], "O9": [9.94, 5.37, 0.37], "O10": [5.06, 6.26, -0.17], "O12": [9.64, 10.85, 1.01], "O13": [4.13, 10.26, 2.12], "O14": [7.91, 7.43, -0.02], "O17": [1.58, 3.68, 5.63], "O18": [2.55, 3.44, 2.56], "O21": [1.66, 5.8, 3.52], "O23": [8.29, 2.39, 0.33], "O24": [12.35, 4.4, 1.17], "O25": [9.59, 2.97, 4.54], "O26": [5.66, 0.25, 0.13], "O29": [0.55, 4.41, 8.27], "O30": [3.79, 11.15, 4.67], "O31": [8.14, 4.9, 3.38], "O32": [1.75, 0.83, 10.5], "O33": [7.32, 8.04, 8.41], "O34": [2.43, 10.8, -0.46], "O35": [9.17, 0.59, 3.59], "O36": [6.1, 6.26, 6.97], "O37": [5.22, 8.87, 0.27], "O38": [9.92, 2.4, 7.16], "O39": [11.55, 8.35, 7.19], "O40": [9.18, 9.97, 4.98], "O41": [4.88, 3.78, 6.81], "O42": [6.81, 9.7, 6.33], "O43": [0.08, 5.2, 10.97], "O44": [11.19, 10.78, 7.76], "O45": [5.99, 0.96, 2.79], "O46": [3.6, 2.66, 10.36], "O47": [1.21, 10.73, 6.0], "O48": [3.41, 1.87, 0.63], "O49": [2.15, 7.25, 0.08], "O50": [6.11, 10.27, 9.15], "O51": [10.75, 2.7, 11.6], "O52": [3.44, 6.19, 5.81], "O53": [5.56, 3.02, 4.34], "O54": [7.54, 4.22, 5.95], "O55": [9.06, 6.67, 9.82], "O56": [4.85, 7.56, 4.0], "O57": [4.35, 10.63, 7.22], "O58": [4.67, 5.16, 2.58], "O59": [2.13, 8.16, 4.27], "O60": [6.64, 5.41, 9.52], "O61": [3.92, 7.42, 10.1], "O62": [1.4, 6.78, 9.44], "O63": [10.01, 4.14, 9.19], "O64": [6.64, 7.08, 2.26], "O65": [3.11, 1.55, 7.09], "O66": [0.28, 7.95, 2.44], "O67": [0.71, 6.17, 6.14], "Te69": [2.02, 5.02, 6.83], "Te70": [5.79, 10.57, 1.23], "Te71": [0.37, 7.09, 4.28], "Te73": [4.76, 6.99, 2.19], "Te75": [1.23, 1.38, 6.27], "Te76": [11.5, 5.49, 9.08], "Te77": [1.14, 9.76, 7.63], "Te78": [3.58, 0.68, 11.1], "Te79": [3.87, 3.73, 1.24], "Te80": [9.97, 10.38, 2.86], "Te81": [9.4, 1.31, 5.48], "Te82": [10.24, 2.26, 9.0], "Te83": [7.72, 8.83, 4.55], "Te84": [10.33, 1.42, 0.69], "Te85": [5.04, 3.32, 9.37], "Te86": [4.83, 0.94, 6.69], "Te87": [5.7, 4.86, 5.61], "Te88": [9.89, 9.44, 7.77], "Te89": [7.65, 6.19, 8.18], "Te90": [9.1, 4.81, 4.93], "Te92": [6.26, 2.81, 2.64], "Te95": [0.74, 4.19, 3.11], "Te96": [7.96, 3.49, 11.35], "Te97": [1.67, 8.91, 1.56], "Te98": [5.72, 9.14, 7.72], "Te99": [5.68, 7.32, 11.04], "Te100": [2.65, 6.11, 10.7], "Te101": [3.3, 0.41, 3.43], "Si102": [-0.63, 4.83, 0.07]}}]}